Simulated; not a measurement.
{"material": "Fd-3m SrPd₂(110) on Im-3m Mo(110)", "family": "joints between two conductors", "design": {"substrate": "Mo", "film": "SrPd2", "fit": 1}, "method": "One abrupt interface between two stoichiometric slabs in vacuum, at 0 K, with the film strained to the substrate. Indices are on the axes of each space group's standard setting. Each crystal was relaxed beforehand in r²SCAN+rVV10 in VASP. The learned potential PET-MAD ranked its faces and endings, and with D3 chose the arrangement, and but for magnetic metals and some other magnets set the film's thinning and inner displacements and each slab's far face, which DFT holds as they are. On earlier builds of our DFT code (PAW, 480 eV, dipole correction), r²SCAN+rVV10 first relaxed up to 6 Å on each side of the interface, and the same atoms of each slab alone, for up to three pairs of endings. The values are those of the pair with the highest work of separation less the cost of its two cuts, which is the potential's less what the bare slabs gain in DFT.", "check_against_measurements": {"summary": "The works were compared with published values for 30 pairs. The 6 pairs of solid elements, whose values rest on estimated surface energies, were 0.27 J/m² off (root mean square), but the 24 of a metal on a carbide, nitride or boride, mostly measured as liquid drops and then raised by 28% (the median by which the solid metals' calculated surface energies exceed their liquids' measured surface tensions), were 1.3 J/m² too high on average, and their differences hardly beat predicting none (1.15 against 1.26 J/m²). The work functions of 41 faces, nearly all of elements, were 0.31 eV off, and 0.11 eV too low on average. Works between other compounds, and the distance, are unchecked. About a fifth of the library was added after this comparison: most of its magnets, ordered alloys and semimetals, every crystal of over 24 atoms, and those with Pr, Nd or a noble gas.", "properties": {"work of separation": {"bar": "missed, with an error in a change of 1.18 J/m², against a bar of 0.45 and 1.44 for predicting no change", "least_change_taken_as_resolved": "1.45 J/m²"}, "contact potential": {"bar": "missed, with an error in a change of 0.41 eV, against a bar of 0.30 and 0.82 for predicting no change", "least_change_taken_as_resolved": "0.45 eV"}}}, "warnings": ["Nothing tests how far the two crystals would react in time, or whether this interface could be grown. Other faces, endings or oxygen contents can give very different values."], "caution": "Some of these results are doubtful; see the notes after them.", "substrate": {"formula": "Mo", "space_group": "Im-3m", "lattice_lengths_A": [3.149, 3.149, 3.149], "face": "(110)", "cells_in_the_ending": 1, "outer_planes_before_relaxing": "Mo, Mo at 2.2 Å", "bare_work_function_eV": 4.68}, "film": {"formula": "SrPd2", "space_group": "Fd-3m", "lattice_lengths_A": [7.834, 7.834, 7.834], "face": "(110)", "cells_in_the_ending": 1, "outer_planes_before_relaxing": "Pd₂, Sr₂Pd₂ at 1.4 Å, Pd₂ at 2.8 Å", "on_the_relaxed_bare_face": "each element's outermost atom lies at a depth of 0.0 Å for Pd and 0.9 Å for Sr", "note": "The lattice lengths are the unstrained crystal's, and the bare levels the strained film's.", "bare_work_function_eV": 3.86}, "fit": "1 cell of SrPd₂(110) on 6 of Mo(110), with [1-10] along [1-1-1], in 42.1 Å² and 66 atoms; the film is strained by −1.5% and −1.5% in the plane and +1.8% along its normal", "values": {"work_of_separation_J_per_m2": 3.3, "shortest_distance_across_A": 2.49, "contact_potential_eV": -0.82}, "standard_errors": {}, "definitions": {"work_of_separation_J_per_m2": "The energy to part the interface into two relaxed slabs, with the film still strained.", "shortest_distance_across_A": "The shortest distance between an atom of the substrate and one of the film.", "contact_potential_eV": "The film's work function less the substrate's, on the bare faces that join."}, "search": ["the learned potential PET-MAD, with D3's dispersion, relaxed 30 placings of 3 pairs of endings, and has a work of separation of 3.45 J/m² for this one", "SrPd₂ ends, before relaxing and in one cell of its face, in Pd₂, Sr₂Pd₂ at 1.4 Å, Pd₂ at 2.8 Å"], "other_endings": ["in the same DFT with SrPd₂ ending in Pd, Sr₂Pd₂ at 1.4 Å, Pd₂ at 2.8 Å (the cut goes through a plane of Pd₂, and leaves it partly filled, with Pd), which ranks 0.32 J/m² behind: contact potential −1.16 eV and work of separation 2.93 J/m², with a bare work function of 3.51 eV for SrPd₂ and Pd–Mo nearest across (its joined cell's furthest atom, of Pd, moved 0.57 Å)", "in the same DFT with SrPd₂ ending in Sr₂Pd₂, Pd₂ at 1.4 Å, Sr₂Pd₂ at 2.8 Å, which ranks 0.72 J/m² behind: contact potential −1.82 eV and work of separation 2.57 J/m², with a bare work function of 2.85 eV for SrPd₂ and Pd–Mo nearest across (its joined cell's furthest atom, of Pd, moved 0.31 Å)"], "bonding": "shortest distance across 2.49 Å (Pd–Mo, the film's atom first); contacts within 1.17 times their covalent radii and 0.7 Å of both atoms' shortest: Pd–Mo 33.3 per nm² at 2.49–3.20 Å, Sr–Mo 9.5 per nm² at 3.48–3.58 Å", "structure": {"cell_A": [[-5.454, 0.0, 0.0], [0.0, -7.713, 0.0], [0.0, 0.0, 40.32]], "symbols": "Mo Mo Mo Mo Mo Mo Mo Mo Mo Mo Mo Mo Mo Mo Mo Mo Mo Mo Mo Mo Mo Mo Mo Mo Mo Mo Mo Mo Mo Mo Mo Mo Mo Mo Mo Mo Sr Sr Pd Pd Pd Pd Sr Sr Pd Pd Pd Pd Sr Sr Pd Pd Pd Pd Sr Sr Pd Pd Pd Pd Sr Sr Pd Pd Pd Pd", "substrate_atoms": 36, "positions_from_the_learned_potential_A": [[-2.73, -3.85, 7.45], [-3.64, -5.14, 9.57], [-2.73, -3.86, 11.79], [-3.64, -5.14, 14.0], [-2.73, -3.86, 16.29], [-3.65, -5.11, 18.49], [-3.64, -1.28, 7.45], [-4.54, -2.57, 9.57], [-3.64, -1.29, 11.79], [-4.54, -2.57, 14.01], [-3.63, -1.29, 16.23], [-4.65, -2.62, 18.35], [-0.0, -3.85, 7.45], [-0.91, -5.14, 9.57], [0.0, -3.86, 11.79], [-0.91, -5.14, 14.01], [-0.0, -3.86, 16.19], [-0.81, -5.1, 18.36], [-0.91, -1.28, 7.45], [-1.82, -2.57, 9.57], [-0.91, -1.29, 11.79], [-1.82, -2.57, 14.0], [-0.92, -1.28, 16.26], [-1.81, -2.6, 18.49], [-1.82, -6.42, 7.45], [-2.73, -0.0, 9.57], [-1.82, -6.43, 11.79], [-2.73, -0.0, 14.01], [-1.83, -6.42, 16.23], [-2.73, -7.71, 18.42], [-4.55, -6.42, 7.45], [-0.0, -0.0, 9.57], [-4.54, -6.43, 11.79], [-0.0, -0.0, 14.02], [-4.54, -6.44, 16.26], [-5.45, -7.71, 18.41], [-4.08, -6.45, 32.87], [-1.35, -1.26, 32.86], [-2.71, -3.86, 32.46], [-5.44, -3.86, 32.46], [-1.35, -5.91, 31.39], [-4.08, -1.81, 31.38], [-1.35, -2.87, 29.84], [-4.08, -4.85, 29.84], [-5.44, -0.0, 29.93], [-2.72, -0.0, 29.93], [-4.08, -1.9, 28.48], [-1.35, -5.82, 28.48], [-4.08, -6.74, 27.1], [-1.35, -0.99, 27.1], [-2.72, -3.86, 27.1], [-5.44, -3.87, 27.09], [-1.36, -5.79, 25.69], [-4.08, -1.94, 25.68], [-1.37, -2.89, 24.31], [-4.08, -4.83, 24.31], [-5.45, -0.01, 24.26], [-2.72, -0.0, 24.25], [-4.04, -2.09, 22.95], [-1.4, -5.63, 22.95], [-4.23, -6.53, 21.53], [-1.21, -1.2, 21.53], [-2.72, -3.86, 21.02], [-5.44, -3.86, 20.79], [-1.61, -6.25, 20.41], [-3.83, -1.48, 20.4]], "relaxed_positions_A": [[-2.73, -3.85, 7.45], [-3.64, -5.14, 9.57], [-2.73, -3.86, 11.79], [-3.64, -5.15, 14.01], [-2.73, -3.86, 16.26], [-3.62, -5.1, 18.47], [-3.64, -1.28, 7.45], [-4.54, -2.57, 9.57], [-3.64, -1.29, 11.79], [-4.54, -2.57, 14.02], [-3.63, -1.29, 16.24], [-4.62, -2.6, 18.34], [-0.0, -3.85, 7.45], [-0.91, -5.14, 9.57], [0.0, -3.86, 11.79], [-0.91, -5.15, 14.02], [0.0, -3.86, 16.21], [-0.84, -5.11, 18.34], [-0.91, -1.28, 7.45], [-1.82, -2.57, 9.57], [-0.91, -1.29, 11.79], [-1.82, -2.57, 14.01], [-0.92, -1.28, 16.25], [-1.83, -2.61, 18.47], [-1.82, -6.42, 7.45], [-2.73, -0.0, 9.57], [-1.82, -6.43, 11.79], [-2.73, -0.0, 14.02], [-1.82, -6.43, 16.24], [-2.73, -7.71, 18.44], [-4.55, -6.42, 7.45], [0.0, -0.0, 9.57], [-4.54, -6.43, 11.79], [0.0, -0.0, 14.01], [-4.53, -6.43, 16.25], [-5.45, -7.71, 18.44], [-4.08, -6.45, 32.98], [-1.35, -1.25, 32.97], [-2.72, -3.86, 32.57], [-5.45, -3.86, 32.57], [-1.35, -5.91, 31.5], [-4.08, -1.81, 31.49], [-1.36, -2.87, 29.94], [-4.08, -4.85, 29.95], [-5.45, -0.0, 30.04], [-2.72, -0.0, 30.04], [-4.08, -1.9, 28.59], [-1.36, -5.82, 28.59], [-4.08, -6.74, 27.2], [-1.36, -0.98, 27.2], [-2.72, -3.86, 27.21], [-5.45, -3.86, 27.2], [-1.36, -5.79, 25.79], [-4.09, -1.93, 25.79], [-1.36, -2.89, 24.41], [-4.08, -4.83, 24.41], [-5.45, -0.0, 24.36], [-2.72, -0.0, 24.36], [-4.05, -2.03, 23.04], [-1.4, -5.69, 23.04], [-4.24, -6.53, 21.59], [-1.21, -1.19, 21.59], [-2.72, -3.86, 21.28], [-5.45, -3.86, 20.67], [-1.63, -6.19, 20.44], [-3.82, -1.53, 20.44]], "largest_force_eV_per_A": 0.009}, "notes_on_the_results": {"warnings": [""]}, "run_times": ["structure search with the learned potential PET-MAD and D3 (66 atoms): 167 s on 16 vCPUs (AMD EPYC).", "r²SCAN+rVV10 relaxation of a slab in our DFT code, 6 runs (30 to 66 atoms): 18 to 715 s each on 16 vCPUs (AMD EPYC, Intel Xeon).", "r²SCAN+rVV10 single point of a slab in our DFT code, 6 runs (30 to 66 atoms): 16 to 148 s each on 16 vCPUs (AMD EPYC).", "r²SCAN+rVV10 relaxation of a slab in our DFT code (30 atoms): 74 s on 16 vCPUs (AMD EPYC).", "r²SCAN+rVV10 single point of a slab in our DFT code (30 atoms): 186 s on 16 vCPUs (Intel Xeon).", "r²SCAN+rVV10 single point of a slab in our DFT code, 3 runs (66 atoms): 120 to 139 s each on 16 vCPUs (Intel Xeon).", "r²SCAN+rVV10 single point of a slab in our DFT code, 5 runs (30 to 36 atoms): 23 to 98 s each on 8 vCPUs (AMD EPYC, Intel Xeon).", "r²SCAN+rVV10 relaxation of a slab in our DFT code (30 atoms): 49 s on 8 vCPUs (Intel Xeon)."]}